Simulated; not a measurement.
{"formula": "WMnRh2", "space_group": "P4/mmm", "property": "Bader charges", "method": {"name": "r²SCAN, with Bader's analysis of the density", "program": "our DFT code", "known_error": "In our tests on over 100 crystals, our DFT code's and VASP's mean charges of an element differed by 0.01 e in the median, and by about 0.3 e at most, in perchlorates, where our DFT code's match a calculation with all the electrons."}, "notes": ["A Bader charge is not an oxidation state: in a salt it's usually smaller, and in an alloy it also counts how the atoms share the space.", "Our own script averages the atoms' charges, and gives any maximum of the density on a bond between two like atoms of a non-metal or metalloid to those atoms.", "Electrons between the atoms, as in an electride, count as an atom's unless the density has a maximum there.", "The values leave out spin–orbit coupling.", "The remaining notes are on the crystal's structure and ground state.", "r²SCAN can give a metal moments that are too large, or that the real one lacks, and can choose the wrong order."], "values": {"mean_charges_e": {"W": 0.74, "Mn": 0.66, "Rh": -0.7}, "mean_basin_volumes_Å3": {"W": 14.5, "Mn": 10.2, "Rh": 15.7}}, "structure": {"cell": {"a": 3.879, "c": 3.735}, "sites": [["W", "1a", 0, 0, 0], ["Mn", "1c", 0.5, 0.5, 0], ["Rh", "2e", 0, 0.5, 0.5]], "relaxed_in": "r²SCAN", "starting_structure": "a calculated one from the Alexandria database"}, "ground_state": {"method": "r²SCAN", "program": "our DFT code", "energy_above_hull_meV_per_atom": 131, "magnetic_order": "ferrimagnetic"}, "run_times": {"this_property": ["Our DFT code, r²SCAN single point with Bader charges (4 atoms, 3,744 k-points, spin-polarised): 1.9 min on 4 vCPUs (AMD EPYC)."]}}